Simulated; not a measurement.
{"material": "AlN with O on 6.25% of the anion sites and compensating vacancies on 2.08% of the cation sites, as a (0001) film at -3% biaxial strain", "wanted": "its permittivity, stiffness and piezoelectric constants", "series": ["AlN with 3 O on anion sites and 1 cation vacancy, in a cell of 48 formula units, as a film: the strain changes"], "method": "Plane-wave PAW DFT in our DFT code, at 0 K, in a neutral periodic cell of 48 formula units, Al47N45O3, with a smooth cutoff centred at 570 eV (510 in HSE06). Structures were searched with the learned potential PET-MAD, and relaxed on the forces of r²SCAN+rVV10. Vacancies and guest anions are on the lowest sites that a search of the stress-free phase found. The film is a bulk cell with no surfaces, whose plane is held at this strain from the same composition's stress-free wurtzite phase (positive is tensile). Its height is free. Values in r²SCAN, PBEsol and LDA are each relaxed again in that functional, on its own lattice. Gaps are between the last filled and the first empty level on four k-points that include Γ, after a search for lower electronic states, and HSE06's are on the r²SCAN+rVV10 structures. Optical permittivities and Born charges are by perturbation theory, on k-points that our DFT code refines. The ions' harmonic response, the stiffness and the Berry phases are by finite differences on the k-point (¼, ¼, ¼).", "definitions": "Permittivities are relative and at fixed strain, stiffnesses are at fixed field, and piezoelectric constants are the proper ones. All are those of one domain, with no part from moving walls, hopping defects or a change of phase. Axis 3 is c, from a cation to the anion that it bonds along c, and the tensors are averaged about it. d33f = e33/C33 and e31f = e31 − e33·C13/C33 are a clamped film's, kt² = e33²/(e33² + ε₀·ε33·C33), and the sound speed is the longitudinal one at open circuit. Stiffnesses are the slopes of the stress in the strained state, and C13 is that of σ3. The effective polar frequency is that at which one vibration with all the Born charges' strength would give the ions' part of the permittivity. The shifts are means along axis 3, for a field or a strain along it, and linearity is tested only there. Coordinations are Hoppe's effective ones.", "known_errors": ["Mean errors of r²SCAN+rVV10 against measurements at room temperature, with marks that were set beforehand: undoped wurtzites' stiffness, 5% on 15 values (mark 10%); undoped wurtzites' piezoelectric constants, 17% on 6 values (mark 20%); undoped wurtzites' static permittivity, 8% on 5 values (mark 15%); AlScN's stiffness, 5% on 14 values (mark 10%) and 8% on 6 changes with doping (mark 50%); AlScN's piezoelectric constants e, 10% on 11 values (mark 20%) and 22% on 2 changes with doping (mark 50%); AlScN's piezoelectric constants d, 13% on 7 values (mark 30%); d33 in wurtzite alloys other than AlScN, 57% on 4 values (mark 30%), which misses; their gain in d33, 37% on 6 changes with doping (mark 50%); AlN alloys' coupling, 36% on 7 values (mark 30%) and 65% on 2 changes with doping (mark 50%), which misses; AlN alloys' sound speed, 6% on 5 values (mark 7%) and 20% on 3 changes with doping (mark 50%); AlN alloys' static permittivity, 19% on 8 values (mark 20%); wurtzites' optical permittivity, 12% on 11 values (mark 10%) and 37% on 5 changes with doping (mark 50%), which misses.", "For AlN and its alloys alone, the sizes were off by these amounts: static permittivity −35 to +15% (9 values); constants e −13 to +24% (14 values); constants d −22 to +28% (9 values); coupling −4 to +94% (7 values); stiffness −16 to +14% (19 values); optical permittivity −6 to −3% (3 values).", "Most alloys' measured values are films' or resonators', and laboratories differ by up to about half, so that error may not all be the method's. Strained films, GaN's piezoelectric constants and hosts other than AlN, GaN and ZnO weren't checked against measurements.", "Against denser k-meshes, in three alloys, the semilocal permittivities, stiffnesses and e33 moved by 0.2% at most, and the shears' e by under 2%.", "In 8 polar cells VASP, along our DFT code's patterns of shifts, differed on average by 12.6% in the ions' part of ε33, 1.2% in e33 and 0.3% in C33.", "In 12 nitride alloys, the standard deviation between two or three quasi-random arrangements was 0 to 8% in e33, 1 to 12% in d33f and 0 to 5% in ε33."], "phases": {"wurtzite": {"static_permittivity_33": {"r²SCAN+rVV10": 8.61, "r²SCAN": 8.65, "PBEsol": 9.21, "LDA": 8.97}, "static_permittivity_11": {"r²SCAN+rVV10": 7.19, "r²SCAN": 7.2, "PBEsol": 7.68, "LDA": 7.52}, "optical_permittivity_33": {"r²SCAN+rVV10": 4.28, "r²SCAN": 4.26, "PBEsol": 4.65, "LDA": 4.56}, "optical_permittivity_11": {"r²SCAN+rVV10": 4.03, "r²SCAN": 4.02, "PBEsol": 4.37, "LDA": 4.29}, "e33_C_per_m2": {"r²SCAN+rVV10": 1.0, "r²SCAN": 0.96, "PBEsol": 1.05, "LDA": 1.11}, "e31_C_per_m2": {"r²SCAN+rVV10": -0.79, "r²SCAN": -0.78, "PBEsol": -0.82, "LDA": -0.85}, "e15_C_per_m2": {"r²SCAN+rVV10": -0.53, "r²SCAN": -0.52, "PBEsol": -0.56, "LDA": -0.58}, "d33f_pm_per_V": {"r²SCAN+rVV10": 2.21, "r²SCAN": 2.13, "PBEsol": 2.5, "LDA": 2.52}, "e31f_C_per_m2": {"r²SCAN+rVV10": -1.03, "r²SCAN": -1.0, "PBEsol": -1.09, "LDA": -1.13}, "thickness_coupling_kt2_percent": {"r²SCAN+rVV10": 2.8, "r²SCAN": 2.6, "PBEsol": 3.1, "LDA": 3.4}, "C33_GPa": {"r²SCAN+rVV10": 452, "r²SCAN": 450, "PBEsol": 419, "LDA": 439}, "C11_GPa": {"r²SCAN+rVV10": 446, "r²SCAN": 445, "PBEsol": 411, "LDA": 430}, "C12_GPa": {"r²SCAN+rVV10": 180, "r²SCAN": 178, "PBEsol": 172, "LDA": 181}, "C13_GPa": {"r²SCAN+rVV10": 109, "r²SCAN": 107, "PBEsol": 108, "LDA": 114}, "C44_GPa": {"r²SCAN+rVV10": 104, "r²SCAN": 105, "PBEsol": 93, "LDA": 97}, "sound_speed_along_c_km_per_s": {"r²SCAN+rVV10": 11.69, "r²SCAN": 11.67, "PBEsol": 11.33, "LDA": 11.47}, "gap_eV": {"r²SCAN+rVV10": 4.26, "r²SCAN": 4.25, "PBEsol": 3.53, "LDA": 3.81, "HSE06": 5.01}, "lattice_constants_A": {"r²SCAN+rVV10": [3.011, 5.042], "r²SCAN": [3.014, 5.047], "PBEsol": [3.021, 5.058], "LDA": [2.997, 5.019]}, "what_explains_them_in_r²SCAN+rVV10": {"c_over_a": 1.675, "mean_u": 0.374, "least_and_most_buckling_of_a_column_A": [0.53, 0.66], "volume_per_cation_site_A3": 19.79, "density_g_per_cm3": 3.403, "by_element": {"Al": {"coordination": 4.0, "bond_A": 1.855, "bader_charge_e": 2.51, "born_charge_11_33_e": [2.52, 2.65], "shift_against_N_pm_per_MV_per_cm": 0.18, "shift_against_N_pm_per_percent_of_strain": 0.7}, "N": {"coordination": 4.0, "bond_A": 1.858, "bader_charge_e": -2.5, "born_charge_11_33_e": [-2.5, -2.6]}, "O": {"coordination": 3.0, "bond_A": 1.801, "bader_charge_e": -1.75, "born_charge_11_33_e": [-1.97, -2.51], "shift_against_N_pm_per_MV_per_cm": 0.0, "shift_against_N_pm_per_percent_of_strain": -0.5}}, "mean_stress_in_the_plane_GPa": -15.7, "vacancies'_and_guest_anions'_sites": [{"what": "cation vacancy", "bonded_sites": ["N", "O", "O", "O"]}, {"what": "O", "bonded_sites": ["Al", "Al", "Al", "vacancy"], "nearest_vacancy_A": 1.8}, {"what": "O", "bonded_sites": ["Al", "Al", "Al", "vacancy"], "nearest_vacancy_A": 1.8}, {"what": "O", "bonded_sites": ["Al", "Al", "Al", "vacancy"], "nearest_vacancy_A": 1.8}], "effective_polar_frequency_11_33_per_cm": [724, 650], "ions'_part_of_the_permittivity_33": {"linear": 4.34, "between fields of ±1 MV/cm": 4.34}, "with_the_ions_clamped": {"e33_C_per_m2": -0.56, "C33_GPa": 528}, "ions'_part_of_e33_C_per_m2": {"linear": 1.55, "between strains of ±0.5%": 1.55}}}}, "changes": {"from": "AlN with O on 6.25% of the anion sites and compensating vacancies on 2.08% of the cation sites, as a (0001) film at 0% biaxial strain", "the wurtzite phase's static permittivity along c": {"r²SCAN+rVV10": -0.58, "r²SCAN": -0.58, "PBEsol": -0.68, "LDA": -0.66, "methods_agree_on_the_sign": "yes"}, "the wurtzite phase's e33, in C/m²": {"r²SCAN+rVV10": -0.47, "r²SCAN": -0.47, "PBEsol": -0.5, "LDA": -0.5, "methods_agree_on_the_sign": "yes"}, "the wurtzite phase's d33 with its plane clamped, in pm/V": {"r²SCAN+rVV10": -1.83, "r²SCAN": -1.79, "PBEsol": -2.13, "LDA": -2.07, "methods_agree_on_the_sign": "yes"}, "the wurtzite phase's thickness coupling kt², in %": {"r²SCAN+rVV10": -4.0, "r²SCAN": -3.8, "PBEsol": -4.5, "LDA": -4.6, "methods_agree_on_the_sign": "yes"}, "the wurtzite phase's C33, in GPa": {"r²SCAN+rVV10": 87, "r²SCAN": 85, "PBEsol": 84, "LDA": 88, "methods_agree_on_the_sign": "yes"}}, "r²SCAN+rVV10_structure_of_the_wurtzite_phase": {"cell_A": [[9.032, 0.0, 0.0], [0.0, 10.43, 0.0], [0.0, 0.0, 10.083]], "fractional_positions": {"Al": "0.0000 0.0003 0.9995; 0.1669 0.2498 0.0000; 0.0000 0.1664 0.2499; 0.1665 0.4167 0.2498; 0.0000 0.0001 0.5014; 0.1665 0.2502 0.5007; 0.0000 0.1668 0.7507; 0.1666 0.4171 0.7507; 0.0000 0.5008 0.9999; 0.1682 0.7509 0.9991; 0.0000 0.6671 0.2493; 0.1664 0.9168 0.2503; 0.0000 0.5001 0.5000; 0.1667 0.7501 0.4994; 0.0000 0.6688 0.7498; 0.1688 0.9175 0.7510; 0.3372 0.9980 0.0006; 0.5000 0.2479 0.9995; 0.3329 0.1669 0.2505; 0.5000 0.4166 0.2496; 0.3328 0.0003 0.4986; 0.5000 0.2500 0.4995; 0.3335 0.1645 0.7508; 0.5000 0.4144 0.7501; 0.3340 0.5000 0.9996; 0.5000 0.7538 0.0003; 0.3333 0.6662 0.2503; 0.5000 0.9166 0.2474; 0.3333 0.4997 0.5006; 0.5000 0.7494 0.4985; 0.3352 0.6675 0.7505; 0.6628 0.9980 0.0006; 0.8331 0.2498 0.0000; 0.6670 0.1669 0.2505; 0.8335 0.4167 0.2498; 0.6672 0.0003 0.4986; 0.8336 0.2502 0.5007; 0.6665 0.1645 0.7508; 0.8334 0.4171 0.7507; 0.6660 0.5000 0.9996; 0.8318 0.7509 0.9991; 0.6667 0.6662 0.2503; 0.8336 0.9168 0.2503; 0.6668 0.4997 0.5006; 0.8333 0.7500 0.4994; 0.6648 0.6675 0.7505; 0.8312 0.9175 0.7510", "N": "0.0000 0.9997 0.1867; 0.1665 0.2502 0.1871; 0.0000 0.1665 0.4374; 0.1666 0.4167 0.4371; 0.0000 0.9993 0.6884; 0.1672 0.2501 0.6877; 0.0000 0.1671 0.9372; 0.1666 0.4169 0.9373; 0.0000 0.5004 0.1870; 0.1670 0.7501 0.1865; 0.0000 0.6669 0.4370; 0.1664 0.9165 0.4378; 0.0000 0.5017 0.6871; 0.1701 0.7520 0.6865; 0.0000 0.6680 0.9364; 0.1674 0.9179 0.9359; 0.3315 0.0010 0.1902; 0.5000 0.2497 0.1868; 0.3333 0.1670 0.4378; 0.5000 0.4166 0.4371; 0.5000 0.2455 0.6864; 0.3325 0.1654 0.9358; 0.5000 0.4150 0.9368; 0.3332 0.4998 0.1868; 0.5000 0.7480 0.1901; 0.3330 0.6665 0.4378; 0.5000 0.9166 0.4408; 0.3338 0.4998 0.6876; 0.3348 0.6664 0.9356; 0.5000 0.9166 0.9494; 0.6685 0.0010 0.1902; 0.8335 0.2502 0.1871; 0.6667 0.1669 0.4378; 0.8334 0.4167 0.4371; 0.8328 0.2501 0.6877; 0.6675 0.1654 0.9358; 0.8334 0.4169 0.9373; 0.6668 0.4998 0.1868; 0.8330 0.7501 0.1865; 0.6670 0.6665 0.4378; 0.8336 0.9165 0.4378; 0.6662 0.4998 0.6876; 0.8298 0.7520 0.6865; 0.6652 0.6665 0.9356; 0.8326 0.9179 0.9359", "O": "0.3164 0.0083 0.6777; 0.5000 0.7332 0.6777; 0.6835 0.0083 0.6777"}}, "run_times": ["one phase's search with PET-MAD, and its r²SCAN+rVV10 relaxations in our DFT code, 2 runs (95 atoms): 491 to 1,293 s each on 8 vCPUs (AMD EPYC).", "one phase's r²SCAN+rVV10 relaxations in our DFT code as a clamped film, with starts and steps from PET-MAD (95 atoms): 102 s on 8 vCPUs (Intel Xeon).", "r²SCAN+rVV10 relaxations and responses to fields and strains, for 1 phase, in our DFT code (95 atoms): 716 s on 16 vCPUs (AMD EPYC).", "the phases relaxed again in r²SCAN, in our DFT code, with steps from PET-MAD (95 atoms): 68 s on 8 vCPUs (Intel Xeon).", "r²SCAN relaxations and responses to fields and strains, for 1 phase, in our DFT code (95 atoms): 471 s on 16 vCPUs (AMD EPYC).", "the phases relaxed again in PBEsol, in our DFT code, with steps from PET-MAD (95 atoms): 42 s on 8 vCPUs (Intel Xeon).", "PBEsol relaxations and responses to fields and strains, for 1 phase, in our DFT code (95 atoms): 432 s on 16 vCPUs (Intel Xeon).", "the phases relaxed again in LDA, in our DFT code, with steps from PET-MAD (95 atoms): 38 s on 8 vCPUs (Intel Xeon).", "LDA relaxations and responses to fields and strains, for 1 phase, in our DFT code (95 atoms): 210 s on 16 vCPUs (AMD EPYC).", "HSE06 single points in our DFT code, with a search for lower electronic states (95 atoms): 10 s on one H100."]}